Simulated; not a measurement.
{"formula": "AgIn3Bi", "space_group": "P2_1/m", "property": "plasma frequency and Fermi velocity", "method": {"name": "r²SCAN+rVV10", "program": "The DFT code and BoltzTraP2 26.3.1", "known_error": "In our tests on 28 metals, its plasma frequencies missed the measured ones by 13% in the median and were mostly too high, most of all in the magnets Fe and FeSn, at 1.7 and 2.6 times the measured."}, "notes": ["BoltzTraP2 interpolated the bands from 4860 irreducible k-points. The sums over the Fermi surface are at 300 K, without spin–orbit coupling. The plasma frequency is Drude's, unscreened. All electrons are taken to have one mean free path λ, which isn't calculated. Correlations that make electrons heavier are left out."], "caution": "The crystal's structure or ground state is in some doubt; see the notes after the results.", "values": {"plasma_frequency_eV": 5.75, "rms_fermi_velocity_1e5_m_per_s": 8.99, "resistivity_times_mean_free_path_1e-16_ohm_m2": 14.4, "lowest_plasma_frequency_eV": 4.62, "highest_plasma_frequency_eV": 6.58, "resistivity_times_mean_free_path_along_best_axis_1e-16_ohm_m2": 11.4, "resistivity_times_mean_free_path_along_worst_axis_1e-16_ohm_m2": 20.5}, "structure": {"cell": {"a": 8.985, "b": 3.441, "c": 9.03, "beta": 114.79}, "sites": [["Ag", "2e", 0.015, 0.25, 0.2525], ["In", "2e", 0.1629, 0.25, 0.619], ["In", "2e", 0.169, 0.25, 0.021], ["In", "2e", 0.4917, -0.25, 0.1422], ["Bi", "2e", 0.6776, 0.25, 0.6027]], "relaxed_in": "r²SCAN+rVV10", "starting_structure": "a calculated one from the Alexandria database"}, "ground_state": {"method": "r²SCAN+rVV10", "program": "dft", "energy_above_hull_meV_per_atom": 91, "magnetic_order": "none"}, "notes_on_the_results": {"notes": ["The plasma frequency is 6.58 eV along b, 5.89 at 10° from the normal to the bc plane and 4.62 at 10° from c, with a root mean square of 5.75. On their own k-mesh, these sums have 0.40 states per eV and atom at the Fermi level.", "The resistivity times λ is 11.4 × 10⁻¹⁶ Ω m² along b, 13.8 at 5° from the normal to the bc plane and 20.5 at 5° from c, with a harmonic mean of 14.4.", "The remaining notes are on the crystal's structure and ground state.", "The crystal's relaxation moved far from the starting structure."]}, "run_times": {"this_property": ["r²SCAN+rVV10 single point with band energies, 13 runs (10 atoms, 180 k-points): from 11 s (bands at 80 k-points) to 41 s (bands at 1,215 k-points) on 16 vCPUs (AMD EPYC), summing to 5.9 min.", "BoltzTraP2, band interpolation and Boltzmann transport, 4 runs (10 atoms): from 10 s (7 bands, 80 irreducible k-points) to 28 s (8 bands, 1,700 irreducible k-points) on 4 vCPUs (Intel Xeon), summing to 69 s.", "BoltzTraP2, band interpolation and Boltzmann transport (10 atoms, 8 bands, 4,860 irreducible k-points): 90 s on 32 vCPUs (AMD EPYC).", "Together these used 2.4 vCPU-hours."]}}